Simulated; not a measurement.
{"formula": "Sr3Zn2", "space_group": "R-3c", "property": "plasma frequency and Fermi velocity", "method": {"name": "r²SCAN", "program": "The DFT code and BoltzTraP2 26.3.1", "known_error": "In our tests on 28 metals, its plasma frequencies missed the measured ones by 13% in the median and were mostly too high, most of all in the magnets Fe and FeSn, at 1.7 and 2.6 times the measured."}, "notes": ["BoltzTraP2 interpolated the bands from 489 irreducible k-points. The sums over the Fermi surface are at 300 K, without spin–orbit coupling. The plasma frequency is Drude's, unscreened. All electrons are taken to have one mean free path λ, which isn't calculated. Correlations that make electrons heavier are left out.", "These are the figures of the magnetic order that is given, and can change much with that order."], "caution": "The crystal's structure or ground state is in some doubt; see the notes after the results.", "structure": {"cell": {"a": 7.921, "c": 20.841}, "sites": [["Sr", "18e", 0.3836, 0, 0.25], ["Zn", "12c", 0, 0, 0.1914]], "relaxed_in": "r²SCAN", "starting_structure": "a calculated one from the Alexandria database"}, "values": {"plasma_frequency_eV": 2.06, "rms_fermi_velocity_1e5_m_per_s": 3.36, "resistivity_times_mean_free_path_1e-16_ohm_m2": 42.6, "lowest_plasma_frequency_eV": 1.79, "highest_plasma_frequency_eV": 2.52, "resistivity_times_mean_free_path_along_best_axis_1e-16_ohm_m2": 30.3, "resistivity_times_mean_free_path_along_worst_axis_1e-16_ohm_m2": 53.3, "spin_polarisation_of_current_percent": 27}, "ground_state": {"method": "r²SCAN", "program": "dft", "energy_above_hull_meV_per_atom": 56, "magnetic_order": "ferromagnetic"}, "notes_on_the_results": {"notes": ["The plasma frequency is 1.79 eV in the ab plane and 2.52 along c, with a root mean square of 2.06.", "The resistivity times λ is 53.3 × 10⁻¹⁶ Ω m² in the ab plane and 30.3 along c, with a harmonic mean of 42.6.", "The mean plasma frequency is 1.64 eV for the majority spin and 1.25 eV for the minority spin, which add in squares. In these sums the two spins have 0.25 and 0.29 states per eV and atom, with root-mean-square velocities of 3.93 and 2.77 × 10⁵ m/s. With one relaxation time, the current's spin polarisation is 27%, in favour of the majority spin.", "The remaining notes are on the crystal's structure and ground state.", "Another structure of this formula, one built by analogy with a form of Sr₃Hg₂, in space group P4/mbm, lies 30 meV per atom below the crystal.", "DFT often gives a metal weak moments that the real one lacks, so this one's may not be real."]}, "run_times": {"this_property": ["r²SCAN single point with band energies, 7 runs (10 atoms, 320 k-points, spin-polarised): from 36 s (bands at 32 k-points) to 1.7 min (bands at 489 k-points) on 16 vCPUs (Intel Xeon), summing to 7.7 min.", "BoltzTraP2, band interpolation and Boltzmann transport, 4 runs (10 atoms, 16 bands): from 5 s (32 irreducible k-points) to 8 s (489 irreducible k-points) on 4 vCPUs (AMD EPYC), summing to 25 s.", "Together these used 2.1 vCPU-hours."]}}